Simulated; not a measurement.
{"formula": "Be2SnGeAs4", "space_group": "I-4", "property": "Seebeck coefficient against doping and temperature", "of": {"carriers": "holes"}, "method": {"name": "Boltzmann equation at a constant relaxation time, on r²SCAN's bands with spin–orbit coupling", "program": "The DFT code and BoltzTraP2 26.3.1", "known_error": "In our tests on 18 doped crystals with gaps under 1 eV in r²SCAN, it missed 76 measured coefficients by 24 μV/K in the median, and nine in ten by under 100."}, "notes": ["BoltzTraP2 interpolated the bands from 424 k-points that symmetry leaves distinct, and misses further points near the edges by about 1 meV.", "Each mass is that of one parabolic band with as many holes and the same conductivity or Seebeck coefficient. Those are of the holes alone, and count the undoped crystal's own among them.", "The values without an axis are for grains of all orientations side by side.", "While one sign of carrier conducts, the coefficient depends on how the relaxation time changes with energy, and not on its length. The second set of values has scattering in proportion to the density of states, which in doped crystals missed measurements by more, nearly always falling short, and sometimes had the wrong sign.", "Doping only moves the Fermi level in the static crystal's bands, which is crude at 10²¹ per cm³. Phonon drag and polarons are left out, and whether the crystal can be so doped or so heated isn't calculated.", "The remaining notes are on the crystal's structure and ground state.", "With spin–orbit coupling a gap in r²SCAN is usually too narrow, so it needn't be nearer the real one than the gap without."], "caution": "Some of these results are doubtful; see the notes after them.", "structure": {"cell": {"a": 5.509, "c": 11.079}, "sites": [["Be", "2a", 0, 0, 0], ["Be", "2c", 0, 0.5, 0.25], ["Sn", "2b", 0, 0, 0.5], ["Ge", "2d", 0, 0.5, 0.75], ["As", "8g", 0.21, 0.2363, 0.1298]], "relaxed_in": "r²SCAN", "starting_structure": "a calculated one from the Open Quantum Materials Database"}, "values": {"net_doping_per_cm3": [1e+18, 1e+19, 1e+20, 1e+21], "seebeck_coefficient_microvolt_per_K": {"300 K": [384, 216, 95, 35], "600 K": [529, 337, 171, 67], "900 K": [483, 410, 230, 98]}, "seebeck_coefficient_with_scattering_by_density_of_states_microvolt_per_K": {"300 K": [256, 105, 44, 14], "600 K": [402, 218, 90, 29], "900 K": [424, 296, 136, 46]}, "seebeck_coefficient_by_axis_microvolt_per_K": {"a": {"300 K": [379, 214, 95, 34], "600 K": [527, 335, 170, 67], "900 K": [460, 408, 228, 97]}, "c": {"300 K": [394, 222, 95, 36], "600 K": [534, 341, 174, 69], "900 K": [540, 415, 234, 100]}}, "conductivity_over_relaxation_time_1e18_per_ohm_m_s": {"300 K": [0.082, 0.76, 7.0, 59], "600 K": [0.072, 0.71, 6.7, 59], "900 K": [0.08, 0.67, 6.5, 58]}, "conductivity_over_relaxation_time_by_axis_1e18_per_ohm_m_s": {"a": {"300 K": [0.088, 0.81, 7.3, 61], "600 K": [0.076, 0.75, 7.0, 60], "900 K": [0.086, 0.7, 6.8, 59]}, "c": {"300 K": [0.068, 0.66, 6.2, 56], "600 K": [0.063, 0.63, 6.0, 55], "900 K": [0.069, 0.6, 5.9, 55]}}, "undoped_seebeck_coefficient_microvolt_per_K": {"600 K": 1, "900 K": 10}, "undoped_seebeck_coefficient_with_scattering_by_density_of_states_microvolt_per_K": {"600 K": 278, "900 K": 169}, "undoped_seebeck_coefficient_by_axis_microvolt_per_K": {"a": {"600 K": -87, "900 K": -56}, "c": {"600 K": 307, "900 K": 230}}, "undoped_conductivity_over_relaxation_time_1e18_per_ohm_m_s": {"600 K": 0.0014, "900 K": 0.044}, "undoped_conductivity_over_relaxation_time_by_axis_1e18_per_ohm_m_s": {"a": {"600 K": 0.0016, "900 K": 0.05}, "c": {"600 K": 0.00091, "900 K": 0.03}}, "undoped_carriers_of_each_sign_per_cm3": {"600 K": 9600000000000000.0, "900 K": 3.4e+17}, "fermi_level_below_the_valence_band_top_eV": {"300 K": [-0.04, 0.03, 0.15, 0.43], "600 K": [-0.16, -0.03, 0.12, 0.42], "900 K": [-0.3, -0.12, 0.08, 0.41]}, "conductivity_mass_in_electron_masses": {"300 K": [0.34, 0.37, 0.4, 0.48], "600 K": [0.39, 0.4, 0.42, 0.48], "900 K": [0.42, 0.42, 0.44, 0.49]}, "seebeck_mass_in_electron_masses": {"300 K": [0.42, 0.51, 0.73, 1.2], "600 K": [0.66, 0.68, 0.8, 1.2], "900 K": [0.81, 0.82, 0.89, 1.2]}, "highest_power_factor_over_relaxation_time_1e10_W_per_m_K2_s": {"300 K": 7.2, "600 K": 27, "900 K": 55}, "doping_at_that_power_factor_per_cm3": {"300 K": 8e+20, "600 K": 1e+21, "900 K": 1e+21}, "seebeck_coefficient_at_that_power_factor_microvolt_per_K": {"300 K": 39, "600 K": 69, "900 K": 98}, "with_a_coefficient_of_at_least_100_microvolt_per_K": {"highest_power_factor_over_relaxation_time_1e10_W_per_m_K2_s": {"300 K": 6.2, "600 K": 25, "900 K": 55}, "doping_at_that_power_factor_per_cm3": {"300 K": 9e+19, "600 K": 4e+20, "900 K": 9e+20}, "seebeck_coefficient_at_that_power_factor_microvolt_per_K": {"300 K": 102, "600 K": 101, "900 K": 101}}, "gap_of_these_bands_eV": 0.84}, "ground_state": {"method": "r²SCAN", "program": "dft", "energy_above_hull_meV_per_atom": 11, "magnetic_order": "none"}, "notes_on_the_results": {"notes": ["The undoped crystal's own electrons and holes change the coefficient by 10 μV/K or more up to 10¹⁸ per cm³ at 900 K, and the second set's often at heavier doping and lower temperature too. Those values hang on the gap, and on giving electrons and holes the same relaxation time. r²SCAN usually makes a gap too narrow. HSE06 gives these bands a gap of 1.19 eV.", "The bands have a gap of 0.84 eV, against a gap of 0.94 eV without spin–orbit coupling.", "Within 0.3 eV of their top, the valence bands have maxima at Γ (one valley) and at Γ (one valley, 0.08 eV lower).", "The undoped values hang on the gap, and the coefficient above all on the assumption that electrons and holes have the same relaxation time. At 600 K they hold only for a perfect crystal, since a real one's defects can outnumber so few carriers. At 300 K the gap is too wide for the sums to give them.", "The highest power factor is sought among the dopings of 10¹⁷ to 10²¹ per cm³ that give the coefficient the carriers' own sign, and leave the Fermi level within 0.5 eV of the gap. At 900 K it is still rising at one of those limits. At 300, 600 and 900 K its coefficient is under 100 μV/K in size, so the carriers' own conduction of heat would leave a poor thermoelectric.", "The remaining notes are on the crystal's structure and ground state.", "At its size, the gap in r²SCAN is typically 20 to 40% too narrow, by our tests, and can be under half the real one."]}, "run_times": {"this_property": ["r²SCAN+SOC single point with band energies, 4 runs (8 atoms, 128 k-points): from 17 s (bands at 35 k-points) to 54 s (bands at 216 k-points) on 16 vCPUs (AMD EPYC), summing to 2.4 min.", "BoltzTraP2, band interpolation and Boltzmann transport (8 atoms, 16 bands, 424 irreducible k-points): 23 s on 4 vCPUs (AMD EPYC).", "BoltzTraP2, band interpolation and search for valleys (8 atoms, 16 bands, 424 irreducible k-points): 25 s on 4 vCPUs (AMD EPYC).", "Together these used 41 vCPU-minutes."]}}